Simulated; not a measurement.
{"formula": "Ag4Au3Sn2", "space_group": "C2/m", "property": "relaxed structure and formation energy", "method": {"name": "r²SCAN", "program": "dft", "known_error": "On alloys and other crystals with few anions or none in our tests, it missed measured formation enthalpies by 0.05 eV per atom and volumes by 1.5% on average. Its competing phases and elements may have used any of our builds. Put on one zero, their energies agreed within 0.13 meV per atom in nine of ten, but about one magnetic run in fifty ended in another state."}, "notes": ["A learned potential took the relaxation's first steps, and DFT finished it. No distortion of lower symmetry was looked for, except any that an order of spins or orbitals brings, so the crystal may be unstable against one.", "The values with spin–orbit coupling rest on a further run, with no atom moved. All the others leave it out.", "The hull is built from a list of measured and predicted phases of these elements, in the same method. Most of those were relaxed by a learned potential and then loosely by DFT, which in a few left the potential's cell as it was.", "In our tests the cohesive energies of 22 transition metals missed by 0.4 eV per atom on average, and a compound carries its elements' errors in proportion.", "The states at the Fermi level are averaged over about 0.1 eV.", "A label such as Ag1 counts that element's sites, in the structure's order.", "The formation energy is relative to fcc Ag, fcc Au and grey Sn.", "Our list of phases has no other structure of this formula, so none was compared.", "r²SCAN puts grey tin, the reference for Sn, about 0.1 eV per atom too far below white tin, the metal (against the real difference in Mehl et al., arXiv:2010.07168). So a metal's formation energy can be about 0.1 eV too high for each Sn atom, as our fit to measured intermetallics also finds, with a wide scatter. That changes its energy above the hull only where elemental Sn is a competing phase."], "values": {"formation_energy_eV_per_atom": -0.023, "energy_above_hull_meV_per_atom": 63, "cohesive_energy_eV_per_atom": 3.16, "band_gap_eV": 0.0, "states_at_fermi_level_per_eV_per_atom": 0.3, "unenhanced_sommerfeld_coefficient_mJ_per_K2_per_mol_of_atoms": 0.71, "density_g_per_cm3": 12.42, "volume_Å3_per_atom": 18.71, "magnetic_order": "none", "formation_energy_with_spin_orbit_eV_per_atom": -0.018, "band_gap_with_spin_orbit_eV": 0.0, "states_at_fermi_level_with_spin_orbit_per_eV_per_atom": 0.31, "dimensions_of_bonding": 3, "is_polar": false, "nearest_neighbours_Å": {"Ag–Ag": 2.91, "Ag–Au": 2.92, "Au–Sn": 2.92}, "neighbours": {"Ag1": "6 Au at 2.92 to 3.06 Å, 3 Ag (2 at 2.92 and 1 at 2.93 Å) and 3 Sn (1 at 2.96 and 2 at 3.04 Å) [cuboctahedron]", "Ag2": "4 Ag (2 at 2.91 and 2 at 2.92 Å), 4 Au (1 at 2.96, 1 at 2.97 and 2 at 3.05 Å) and 4 Sn (1 at 2.99, 1 at 3.04 and 2 at 3.06 Å) [cuboctahedron]", "Au1": "4 Sn at 2.94 Å and 8 Ag (2 at 2.96, 2 at 3.00 and 4 at 3.05 Å) [cuboctahedron]", "Au2": "6 Ag at 2.92 to 3.06 Å, 3 Sn (2 at 2.92 and 1 at 2.93 Å) and 3 Au (1 at 2.93 and 2 at 3.07 Å) [cuboctahedron]", "Sn": "5 Au (2 at 2.92, 1 at 2.93 and 2 at 2.94 Å) and 7 Ag at 2.96 to 3.06 Å [cuboctahedron]"}, "lowest_mixture_of_other_formulas": [{"formula": "Ag3Au", "space_group": "Pm-3m", "share_of_atoms": 0.593, "formation_energy_eV_per_atom": -0.059, "structure_is_from": "the Materials Project"}, {"formula": "AuSn", "space_group": "P6_3/mmc", "share_of_atoms": 0.222, "formation_energy_eV_per_atom": -0.13, "structure_is_from": "the Materials Project"}, {"formula": "Au2Sn3", "space_group": "Pnma", "share_of_atoms": 0.185, "formation_energy_eV_per_atom": -0.115, "structure_is_from": "our own calculations"}], "energy_above_that_mixture_meV_per_atom": 63}, "structure": {"cell": {"a": 9.656, "b": 4.216, "c": 8.939, "beta": 112.28}, "sites": [["Ag", "4i", 0.005, 0, 0.6661], ["Ag", "4i", 0.3307, 0, 0.1105], ["Au", "2a", 0, 0, 0], ["Au", "4i", 0.3366, 0, 0.4454], ["Sn", "4i", 0.3355, 0, 0.7728]], "relaxed_in": "r²SCAN", "before_relaxation": {"source": "a calculated one from the Alexandria database", "space_group": "C2/m", "cell": {"a": 9.662, "b": 4.333, "c": 8.977, "beta": 112.67}, "sites": [["Ag", "4i", 0.0021, 0, 0.6652], ["Ag", "4i", 0.3316, 0, 0.11], ["Au", "2a", 0, 0, 0], ["Au", "4i", 0.3362, 0, 0.4444], ["Sn", "4i", 0.3342, 0, 0.7724]]}}, "notes_on_the_results": {"notes": ["No lower state came from starting with parallel spins."]}, "run_times": {"relaxation_and_ground_state": ["The learned potential PET-MAD, first guess at the structure, which DFT may not use (9 atoms): 13 s on 4 vCPUs (AMD EPYC).", "r²SCAN single point, 2 runs (9 atoms): 9 s (64 k-points, spin-polarised) and 9 s (240 k-points, light settings) on 4 vCPUs (AMD EPYC).", "r²SCAN single point, 3 runs (9 atoms): from 8 s (240 k-points, spin-polarised, light settings) to 17 s (576 k-points) on 16 vCPUs, summing to 34 s.", "r²SCAN relaxation, 2 runs (9 atoms): 19 s (240 k-points, 10 steps) and 29 s (576 k-points, 5 steps) on 16 vCPUs.", "r²SCAN single point with band energies (9 atoms, 288 k-points, bands at 432 k-points): 19 s on 16 vCPUs (AMD EPYC).", "r²SCAN single point with density of states (9 atoms, 144 k-points, 1,152-point k-mesh for the density of states): 13 s on 16 vCPUs (AMD EPYC).", "r²SCAN+SOC single point with density of states (9 atoms, 144 k-points, 1,152-point k-mesh for the density of states): 48 s on 16 vCPUs (AMD EPYC).", "Together these used 45 vCPU-minutes."]}}